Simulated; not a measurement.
{"formula": "NbCoIrZn", "space_group": "F-43m", "property": "plasma frequency and Fermi velocity", "method": {"name": "r²SCAN", "program": "The DFT code and BoltzTraP2 26.3.1", "known_error": "In our tests on 28 metals, its plasma frequencies missed the measured ones by 13% in the median and were mostly too high, most of all in the magnets Fe and FeSn, at 1.7 and 2.6 times the measured."}, "notes": ["BoltzTraP2 interpolated the bands from 432 irreducible k-points. The sums over the Fermi surface are at 300 K, without spin–orbit coupling, averaged over magnetic domains. The plasma frequency is Drude's, unscreened. All electrons are taken to have one mean free path λ, which isn't calculated. Correlations that make electrons heavier are left out.", "These are the figures of the magnetic order that is given, and can change much with that order.", "The remaining notes are on the crystal's structure and ground state.", "r²SCAN can give a metal moments that are too large, or that the real one lacks, and can choose the wrong order."], "caution": "The crystal's structure or ground state is in some doubt; see the notes after the results.", "structure": {"cell": {"a": 6.098}, "sites": [["Nb", "4a", 0, 0, 0], ["Co", "4c", 0.25, 0.25, 0.25], ["Ir", "4d", 0.75, 0.75, 0.75], ["Zn", "4b", 0.5, 0.5, 0.5]], "relaxed_in": "r²SCAN", "starting_structure": "a calculated one from the Open Quantum Materials Database"}, "values": {"plasma_frequency_eV": 2.69, "rms_fermi_velocity_1e5_m_per_s": 3.5, "resistivity_times_mean_free_path_1e-16_ohm_m2": 25.0}, "ground_state": {"method": "r²SCAN", "program": "dft", "energy_above_hull_meV_per_atom": 0, "magnetic_order": "antiferromagnetic"}, "notes_on_the_results": {"notes": ["On their own k-mesh, these sums have 0.32 states per eV and atom at the Fermi level.", "The remaining notes are on the crystal's structure and ground state.", "In its magnetic order, a distortion strains the crystal by up to 0.4%, which is averaged out in the structure that is given."]}, "run_times": {"this_property": ["r²SCAN single point with band energies, 5 runs (8 atoms, 768 k-points, spin-polarised): from 9 s (bands at 75 k-points) to 78 s (bands at 320 k-points) on 16 vCPUs (AMD EPYC), summing to 2.9 min.", "BoltzTraP2, band interpolation and Boltzmann transport, 3 runs (8 atoms, 10 bands): from 4 s (75 irreducible k-points) to 5 s (432 irreducible k-points) on 4 vCPUs (Intel Xeon), summing to 14 s.", "Together these used 47 vCPU-minutes."]}}